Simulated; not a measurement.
{"material": "amorphous Al₆₃Hf₁₆Zr₁₆Si₅ oxide", "family": "amorphous high-κ oxides", "design": {"base": "Al", "second": "Hf", "second_percent": 16, "third": "Zr", "third_percent": 16, "fourth": "Si", "fourth_percent": 5, "nitrogen": 0}, "nominal_atomic_percent": {"Al": 23.46, "Hf": 5.96, "O": 62.76, "Si": 1.86, "Zr": 5.96}, "method": "One cell of this glass, which learned potentials quenched from the melt and DFT then relaxed. One cell's values scatter about the glass's. Springs kept the hot anions from pairing. So fast a quench leaves more disorder than a real glass has, and the composition may really crystallise or unmix. VASP then calculated the cells in r²SCAN+rVV10 at one k-point, without spin. A cell counts as relaxed if no force is over 0.15 eV/Å. A learned potential proposes how the ions follow a strain or a field, and directions in which it slides are pinned. That can leave one cell's modulus a fifth too high. The moduli are Voigt's averages, an upper bound. Neighbours are counted within 1.32 times the cation's usual distance to its three nearest anions, and their means are over the cations. The mean bond length averages each kind of bond's median. The formation energy is from the elements' crystals and molecules, whose runs had their own cutoff and k-meshes, with no correction. The electrons' responses are plain r²SCAN's. The spectrum is of independent electrons on a finer mesh, with the empty bands raised by HSE06's shift. Tauc's line is fitted where α is 30,000 to 200,000 per cm, and no gap is given where it ends well below the cells' lowest transitions. The index is at 633 nm, from ε∞ in a finite field, with that spectrum's dispersion.", "check_against_measurements": {"summary": "Against measurements on dense films and bulk glasses of oxides and oxynitrides, this method's mean error, and its root-mean-square error in a change, were: density 1% low and 5% (45 cases); Young's modulus 18% low and 21% (29 cases); index 1% high and 3% (34 cases); dielectric constant κ 3% low and 37% (76 cases); Tauc gap 13% low and 23% (31 cases, and 1 with no value). Over amorphous materials of all sorts, they were 1% high and 2% for 50 bond lengths, and 1% high and 13% for 53 coordination numbers. No formation energy or thermal conductivity was compared.", "properties": {"density": {"bar": "met", "least_change_taken_as_resolved": "12%"}, "Young's modulus": {"bar": "missed, with an error in a change of 21% (23% among films), against a bar of 11% and 64% for predicting no change", "least_change_taken_as_resolved": "26%"}, "refractive index": {"bar": "missed, with an error in a change of 4.1% among films, against a bar of 3.5% and 19% for predicting no change", "least_change_taken_as_resolved": "7%"}, "dielectric constant κ": {"bar": "missed, with an error in a change of 37% (45% among films), against a bar of 15% and 90% for predicting no change", "least_change_taken_as_resolved": "57%"}, "Tauc gap": {"bar": "missed, with an error in a change of 23%, against a bar of 9% and 39% for predicting no change", "least_change_taken_as_resolved": "26%"}, "mean bond length": {"bar": "missed, with an error in a change of 2.7% among films, against a bar of 2% and 22% for predicting no change", "least_change_taken_as_resolved": "4%"}, "mean coordination number": {"bar": "missed, with an error in a change of 13% (15% among films), against a bar of 10% and 69% for predicting no change", "least_change_taken_as_resolved": "17%"}}}, "atoms_in_the_cell": {"Al": 24, "Hf": 6, "O": 64, "Si": 2, "Zr": 6}, "density_g_per_cm3": 4.839, "youngs_modulus_gpa": 139.997, "mean_coordination": 5.211, "mean_bond_length_angstrom": 1.923, "formation_energy_ev_per_atom": -3.378, "static_dielectric_constant": 13.185, "refractive_index": 1.851, "tauc_gap_ev": 5.676, "bulk_modulus_gpa": 131.033, "shear_modulus_gpa": 52.952, "electronic_dielectric_constant": 3.353, "hse06_gap_between_levels_at_gamma_ev": 5.581, "failures": [], "structure_from_the_learned_potential": {"cubic_cell_side_angstrom": 10.476, "positions_angstrom": {"Al": [[8.226, 6.204, 1.434], [9.631, 3.511, 1.145], [9.01, 8.877, 5.029], [3.354, 3.253, 4.744], [0.461, 3.219, 9.209], [5.905, 6.861, 6.064], [9.983, 0.728, 7.514], [4.885, 9.969, 1.028], [1.647, 9.581, 7.811], [1.359, 5.356, 1.281], [6.25, 4.275, 10.445], [6.438, 3.721, 5.613], [2.869, 7.028, 7.084], [5.729, 7.29, 2.787], [6.13, 2.241, 7.866], [3.272, 1.318, 9.158], [7.487, 9.639, 7.666], [4.155, 4.495, 2.343], [1.06, 6.388, 8.99], [6.832, 2.912, 2.586], [7.29, 10.071, 2.169], [6.875, 7.125, 9.265], [4.769, 1.04, 3.851], [2.539, 9.562, 1.914]], "Hf": [[4.067, 4.412, 7.923], [0.256, 7.921, 2.753], [2.42, 2.151, 1.395], [8.547, 5.411, 4.246], [3.014, 6.845, 4.302], [7.736, 1.127, 4.849]], "O": [[3.181, 10.386, 8.105], [1.682, 6.685, 0.17], [4.425, 6.147, 6.699], [1.726, 0.628, 2.515], [10.182, 4.105, 4.511], [1.347, 6.223, 2.844], [4.19, 10.322, 2.627], [6.341, 0.38, 0.622], [7.146, 6.284, 2.802], [0.371, 10.122, 8.903], [0.857, 9.086, 1.192], [5.864, 0.256, 5.126], [4.767, 4.908, 9.824], [8.649, 10.414, 6.248], [2.741, 4.257, 1.302], [7.314, 2.312, 6.44], [2.79, 3.742, 6.429], [6.831, 5.493, 5.327], [4.36, 2.375, 8.339], [0.824, 4.738, 8.268], [8.742, 10.28, 1.05], [9.723, 2.376, 10.175], [3.429, 0.604, 5.104], [0.252, 4.526, 0.2], [3.652, 0.879, 0.351], [9.154, 4.936, 2.217], [7.827, 8.62, 9.218], [1.962, 2.39, 9.751], [1.595, 7.876, 8.031], [5.05, 7.346, 4.408], [7.351, 6.356, 7.763], [5.718, 3.904, 1.674], [6.532, 1.23, 3.007], [8.877, 8.089, 6.626], [6.78, 2.883, 9.463], [6.07, 0.378, 7.864], [8.049, 2.764, 1.389], [0.108, 9.254, 4.305], [7.544, 3.382, 4.12], [9.324, 7.529, 1.204], [0.892, 0.061, 6.508], [7.997, 9.729, 3.795], [3.252, 8.458, 6.079], [8.555, 0.461, 8.608], [5.067, 2.798, 4.899], [6.202, 8.535, 6.719], [0.467, 2.897, 2.232], [3.534, 4.874, 3.969], [5.842, 3.997, 7.258], [0.055, 2.476, 7.508], [4.426, 6.32, 1.944], [3.589, 8.758, 0.697], [3.747, 2.548, 2.906], [9.781, 1.465, 4.234], [9.468, 5.52, 6.374], [9.801, 6.869, 8.8], [6.153, 8.717, 1.858], [1.606, 2.5, 4.614], [1.845, 6.179, 5.807], [2.903, 6.016, 8.608], [7.269, 5.791, 0.009], [2.279, 8.563, 3.391], [5.239, 7.636, 9.41], [9.245, 7.252, 4.085]], "Si": [[0.187, 2.728, 3.817], [8.927, 6.674, 7.411]], "Zr": [[1.531, 0.192, 4.578], [4.664, 9.953, 6.526], [7.909, 1.361, 10.267], [0.77, 4.218, 6.362], [3.819, 6.809, 10.423], [9.696, 9.055, 10.253]]}}, "structure_relaxed_by_dft": {"cubic_cell_side_angstrom": 10.471, "positions_angstrom": {"Al": [[8.224, 6.2, 1.426], [9.628, 3.506, 1.13], [9.005, 8.869, 5.026], [3.364, 3.234, 4.746], [0.461, 3.222, 9.192], [5.921, 6.856, 6.084], [9.975, 0.736, 7.514], [4.884, 9.96, 1.034], [1.637, 9.581, 7.815], [1.346, 5.352, 1.283], [6.238, 4.277, 10.442], [6.445, 3.724, 5.609], [2.861, 7.033, 7.085], [5.731, 7.277, 2.785], [6.122, 2.256, 7.858], [3.272, 1.317, 9.158], [7.483, 9.644, 7.667], [4.146, 4.487, 2.347], [1.049, 6.383, 8.989], [6.826, 2.908, 2.587], [7.286, 10.066, 2.171], [6.862, 7.132, 9.254], [4.777, 1.036, 3.851], [2.538, 9.564, 1.921]], "Hf": [[4.058, 4.42, 7.921], [0.26, 7.918, 2.758], [2.415, 2.151, 1.393], [8.548, 5.404, 4.238], [3.032, 6.84, 4.315], [7.738, 1.131, 4.849]], "O": [[3.175, 10.379, 8.109], [1.675, 6.682, 0.173], [4.417, 6.153, 6.686], [1.73, 0.632, 2.527], [10.176, 4.095, 4.5], [1.352, 6.217, 2.846], [4.194, 10.308, 2.637], [6.333, 0.386, 0.634], [7.143, 6.264, 2.796], [0.37, 10.127, 8.91], [0.862, 9.095, 1.193], [5.869, 0.26, 5.13], [4.75, 4.902, 9.83], [8.646, 10.409, 6.246], [2.731, 4.253, 1.307], [7.317, 2.315, 6.443], [2.804, 3.732, 6.422], [6.835, 5.492, 5.323], [4.354, 2.38, 8.334], [0.833, 4.737, 8.254], [8.737, 10.283, 1.058], [9.714, 2.373, 10.157], [3.435, 0.627, 5.112], [0.257, 4.52, 0.183], [3.65, 0.87, 0.358], [9.168, 4.936, 2.201], [7.82, 8.622, 9.218], [1.96, 2.387, 9.745], [1.577, 7.874, 8.025], [5.063, 7.343, 4.408], [7.335, 6.367, 7.745], [5.712, 3.902, 1.675], [6.542, 1.225, 3.008], [8.882, 8.084, 6.617], [6.769, 2.889, 9.461], [6.066, 0.391, 7.864], [8.049, 2.759, 1.395], [0.11, 9.25, 4.308], [7.556, 3.378, 4.115], [9.322, 7.527, 1.209], [0.887, 0.066, 6.511], [7.988, 9.717, 3.797], [3.245, 8.454, 6.068], [8.551, 0.465, 8.603], [5.084, 2.794, 4.885], [6.206, 8.541, 6.715], [0.472, 2.888, 2.22], [3.537, 4.864, 3.978], [5.832, 4.005, 7.245], [0.052, 2.479, 7.501], [4.415, 6.316, 1.956], [3.585, 8.749, 0.704], [3.742, 2.539, 2.903], [9.786, 1.451, 4.227], [9.458, 5.513, 6.359], [9.788, 6.852, 8.794], [6.155, 8.703, 1.851], [1.609, 2.502, 4.613], [1.839, 6.169, 5.814], [2.899, 6.023, 8.601], [7.259, 5.793, 0.001], [2.28, 8.556, 3.395], [5.219, 7.626, 9.381], [9.238, 7.252, 4.072]], "Si": [[0.193, 2.719, 3.808], [8.921, 6.665, 7.399]], "Zr": [[1.533, 0.18, 4.584], [4.661, 9.959, 6.525], [7.898, 1.364, 10.263], [0.784, 4.225, 6.343], [3.808, 6.812, 10.422], [9.698, 9.058, 10.265]]}}, "run_times": ["melt and quench on the learned potential PET-MAD-S 1.6 (with VASP's single points, to correct its pressure), 6 runs (102 atoms): 5,343 to 7,829 s each on 4 vCPUs (AMD EPYC).", "r²SCAN+rVV10 relaxation in VASP, 6 runs (102 atoms): 256 to 398 s each on 16 vCPUs (AMD EPYC, Intel Xeon).", "r²SCAN response to a field in VASP, 4 runs (102 atoms): 628 to 1,842 s each on 16 vCPUs (AMD EPYC, Intel Xeon).", "r²SCAN+rVV10 force constants in VASP, 4 runs (102 atoms): 429 to 797 s each on 16 vCPUs (AMD EPYC, Intel Xeon).", "r²SCAN+rVV10 elastic constants in VASP, 6 runs (102 atoms): 772 to 1,005 s each on 16 vCPUs (AMD EPYC).", "HSE06 levels in VASP, 4 runs (102 atoms): 116 to 252 s each on 16 vCPUs (AMD EPYC).", "r²SCAN optical spectrum in VASP, 4 runs (102 atoms): 430 to 749 s each on 16 vCPUs (AMD EPYC)."]}